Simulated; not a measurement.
{"material": "P6/mmm YGa₂(11-20) on I4/mcm Ni₂B(110)", "family": "joints between two conductors", "design": {"substrate": "Ni2B", "film": "YGa2", "fit": 1}, "method": "One abrupt interface between two stoichiometric slabs in vacuum, at 0 K, with the film strained to the substrate. Indices are on the axes of each space group's standard setting. Each crystal was relaxed beforehand in r²SCAN+rVV10 in VASP. The learned potential PET-MAD ranked its faces and endings, and with D3 chose the arrangement, and but for magnetic metals and some other magnets set the film's thinning and inner displacements and each slab's far face, which DFT holds as they are. r²SCAN+rVV10 in our DFT code (PAW, 480 eV, dipole correction) relaxed up to 6 Å on each side of the interface, and the same atoms of each slab alone, for up to three pairs of endings. The values are those of the pair with the highest work of separation less the cost of its two cuts, which is the potential's less what the bare slabs gain in DFT.", "check_against_measurements": {"summary": "The works were compared with published values for 30 pairs. The 6 pairs of solid elements, whose values rest on estimated surface energies, were 0.27 J/m² off (root mean square), but the 24 of a metal on a carbide, nitride or boride, mostly measured as liquid drops and then raised by 28% (the median by which the solid metals' calculated surface energies exceed their liquids' measured surface tensions), were 1.3 J/m² too high on average, and their differences hardly beat predicting none (1.15 against 1.26 J/m²). The work functions of 41 faces, nearly all of elements, were 0.31 eV off, and 0.11 eV too low on average. Works between other compounds, and the distance, are unchecked. About a fifth of the library was added after this comparison: most of its magnets, ordered alloys and semimetals, every crystal of over 24 atoms, and those with Pr, Nd or a noble gas.", "properties": {"work of separation": {"bar": "missed, with an error in a change of 1.18 J/m², against a bar of 0.45 and 1.44 for predicting no change", "least_change_taken_as_resolved": "1.45 J/m²"}, "contact potential": {"bar": "missed, with an error in a change of 0.41 eV, against a bar of 0.30 and 0.82 for predicting no change", "least_change_taken_as_resolved": "0.45 eV"}}}, "warnings": ["Nothing tests how far the two crystals would react in time, or whether this interface could be grown. Other faces, endings or oxygen contents can give very different values."], "substrate": {"formula": "Ni2B", "space_group": "I4/mcm", "lattice_lengths_A": [4.922, 4.922, 4.195], "face": "(110)", "cells_in_the_ending": 1, "outer_planes_before_relaxing": "Ni₂, Ni at 1.2 Å, B₂ at 1.7 Å, Ni at 2.3 Å", "on_the_relaxed_bare_face": "each element's outermost atom lies at a depth of 0.0 Å for Ni and 1.6 Å for B", "bare_work_function_eV": 4.76}, "film": {"formula": "YGa2", "space_group": "P6/mmm", "lattice_lengths_A": [4.164, 4.164, 4.111], "face": "(11-20)", "cells_in_the_ending": 1, "outer_planes_before_relaxing": "YGa₂, YGa₂ at 2.1 Å", "on_the_relaxed_bare_face": "each element's outermost atom lies at a depth of 0.0 Å for Ga and 0.3 Å for Y", "note": "The lattice lengths are the unstrained crystal's, and the bare levels the strained film's.", "bare_work_function_eV": 4.44}, "fit": "1 cell of YGa₂(11-20) on 2 of Ni₂B(110), with [0001] along [1-1-1], in 29.2 Å² and 66 atoms; the film is strained by +1.1% and −2.6% in the plane and +0.5% along its normal", "values": {"work_of_separation_J_per_m2": 4.1, "shortest_distance_across_A": 2.27, "contact_potential_eV": -0.32}, "standard_errors": {}, "definitions": {"work_of_separation_J_per_m2": "The energy to part the interface into two relaxed slabs, with the film still strained.", "shortest_distance_across_A": "The shortest distance between an atom of the substrate and one of the film.", "contact_potential_eV": "The film's work function less the substrate's, on the bare faces that join."}, "search": ["the learned potential PET-MAD, with D3's dispersion, relaxed 32 placings of 2 pairs of endings, and has a work of separation of 4.09 J/m² for this one", "Ni₂B ends, before relaxing and in one cell of its face, in Ni₂, Ni at 1.2 Å, B₂ at 1.7 Å, Ni at 2.3 Å", "YGa₂ ends, before relaxing and in one cell of its face, in YGa₂, YGa₂ at 2.1 Å"], "other_endings": ["in the same DFT with Ni₂B ending in Ni, B₂ at 0.6 Å, Ni at 1.1 Å, Ni₂ at 2.3 Å, which ranks 0.49 J/m² behind: contact potential −0.42 eV and work of separation 3.60 J/m², with a bare work function of 4.85 eV for Ni₂B and Ga–B nearest across (its joined cell's furthest atom, of Ni, moved 0.35 Å)"], "bonding": "shortest distance across 2.27 Å (Ga–Ni, the film's atom first); contacts within 1.17 times their covalent radii and 0.7 Å of both atoms' shortest: Ga–Ni 24.0 per nm² at 2.27–2.87 Å, Y–Ni 10.3 per nm² at 2.87–2.91 Å", "structure": {"cell_A": [[4.064, 0.0, 0.0], [0.266, 7.186, 0.0], [0.0, 0.0, 38.4]], "symbols": "Ni B B Ni Ni Ni Ni B B Ni Ni Ni Ni B B Ni Ni Ni Ni B B Ni Ni Ni Ni B B Ni Ni Ni Ni B B Ni Ni Ni Ni B B Ni Ni Ni Ni B B Ni Ni Ni Y Ga Ga Y Ga Ga Y Ga Ga Y Ga Ga Y Ga Ga Y Ga Ga", "substrate_atoms": 48, "positions_from_the_learned_potential_A": [[3.65, 2.69, 6.66], [1.62, 2.68, 7.16], [0.55, 0.9, 7.16], [2.58, 0.89, 7.65], [2.65, 3.3, 8.89], [0.6, 2.09, 8.9], [2.57, 0.9, 10.04], [0.54, 0.9, 10.62], [1.62, 2.7, 10.62], [3.66, 2.69, 11.18], [1.57, 1.5, 12.35], [3.58, 0.29, 12.35], [3.66, 2.69, 13.53], [1.62, 2.69, 14.09], [0.54, 0.9, 14.09], [2.57, 0.9, 14.65], [2.66, 3.29, 15.85], [0.6, 2.1, 15.84], [2.59, 0.95, 16.99], [0.63, 1.0, 17.61], [1.63, 2.69, 17.65], [3.66, 2.7, 18.35], [1.55, 1.51, 19.45], [3.56, 0.26, 19.09], [1.76, 6.28, 6.66], [3.78, 6.28, 7.16], [2.71, 4.5, 7.16], [0.68, 4.49, 7.65], [0.75, 6.89, 8.89], [2.76, 5.68, 8.9], [0.67, 4.49, 10.04], [2.7, 4.49, 10.62], [3.79, 6.29, 10.62], [1.76, 6.29, 11.18], [3.73, 5.1, 12.35], [1.68, 3.89, 12.35], [1.76, 6.29, 13.53], [3.79, 6.29, 14.09], [2.71, 4.49, 14.09], [0.68, 4.49, 14.65], [0.75, 6.9, 15.82], [2.75, 5.67, 15.81], [0.67, 4.44, 16.99], [2.64, 4.42, 17.59], [3.78, 6.27, 17.46], [1.75, 6.29, 18.16], [3.75, 5.15, 19.11], [1.69, 3.9, 19.39], [1.62, 2.62, 31.44], [3.71, 4.95, 31.74], [3.59, 0.29, 31.73], [1.75, 6.22, 29.45], [3.59, 1.39, 29.46], [3.7, 3.86, 29.46], [1.62, 2.62, 27.34], [3.73, 5.01, 27.32], [3.57, 0.24, 27.32], [1.75, 6.21, 25.22], [3.55, 1.43, 25.22], [3.74, 3.82, 25.21], [1.62, 2.63, 23.05], [3.69, 5.01, 23.13], [3.61, 0.23, 23.16], [1.76, 6.25, 21.04], [3.57, 1.43, 21.02], [3.73, 3.82, 20.95]], "relaxed_positions_A": [[3.65, 2.69, 6.66], [1.62, 2.68, 7.16], [0.55, 0.9, 7.16], [2.58, 0.89, 7.65], [2.65, 3.3, 8.89], [0.6, 2.09, 8.9], [2.57, 0.9, 10.04], [0.54, 0.9, 10.62], [1.62, 2.7, 10.62], [3.66, 2.69, 11.18], [1.57, 1.5, 12.35], [3.58, 0.29, 12.35], [3.66, 2.69, 13.53], [1.62, 2.69, 14.09], [0.54, 0.9, 14.09], [2.57, 0.9, 14.66], [2.65, 3.29, 15.85], [0.59, 2.1, 15.85], [2.58, 0.94, 17.0], [0.6, 0.97, 17.59], [1.62, 2.69, 17.64], [3.66, 2.69, 18.36], [1.56, 1.49, 19.41], [3.56, 0.25, 19.11], [1.76, 6.28, 6.66], [3.78, 6.28, 7.16], [2.71, 4.5, 7.16], [0.68, 4.49, 7.65], [0.75, 6.89, 8.89], [2.76, 5.68, 8.9], [0.67, 4.49, 10.04], [2.7, 4.49, 10.62], [3.79, 6.29, 10.62], [1.76, 6.29, 11.18], [3.73, 5.1, 12.35], [1.68, 3.89, 12.35], [1.76, 6.29, 13.53], [3.79, 6.29, 14.09], [2.71, 4.49, 14.09], [0.68, 4.49, 14.66], [0.76, 6.9, 15.83], [2.76, 5.67, 15.82], [0.67, 4.44, 17.0], [2.65, 4.41, 17.58], [3.79, 6.28, 17.47], [1.76, 6.28, 18.17], [3.74, 5.13, 19.11], [1.69, 3.89, 19.39], [1.62, 2.65, 31.46], [3.71, 4.98, 31.76], [3.59, 0.32, 31.75], [1.76, 6.25, 29.47], [3.59, 1.42, 29.48], [3.71, 3.89, 29.48], [1.62, 2.65, 27.36], [3.73, 5.04, 27.34], [3.58, 0.27, 27.34], [1.75, 6.25, 25.24], [3.57, 1.46, 25.24], [3.74, 3.85, 25.24], [1.62, 2.66, 23.05], [3.69, 5.04, 23.17], [3.62, 0.26, 23.18], [1.76, 6.26, 21.04], [3.56, 1.47, 21.02], [3.75, 3.85, 20.99]], "largest_force_eV_per_A": 0.035}, "run_times": ["structure search with the learned potential PET-MAD and D3 (66 atoms): 137 s on 16 vCPUs (Intel Xeon).", "r²SCAN+rVV10 relaxation of a slab in our DFT code, 5 runs (18 to 66 atoms): 47 to 305 s each on 16 vCPUs (Intel Xeon).", "r²SCAN+rVV10 single point of a slab in our DFT code, 5 runs (18 to 66 atoms): 29 to 410 s each on 16 vCPUs (Intel Xeon)."]}